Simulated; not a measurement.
{"formula": "CsPbAsS4", "space_group": "P2_1", "property": "relaxed structure and formation energy", "method": {"name": "r²SCAN+rVV10", "program": "dft"}, "notes": ["A learned potential took the relaxation's first steps, and DFT finished it. No distortion of lower symmetry was looked for, except any that an order of spins or orbitals brings, so the crystal may be unstable against one.", "The values with spin–orbit coupling rest on a further run, with no atom moved. All the others leave it out. In our tests on four compounds of Pb, formation energies lay 0.12 eV per atom below measured enthalpies on average without the coupling, and 0.03 below with it.", "The hull is built from a list of measured and predicted phases of these elements, in the same method. Most of those were relaxed by a learned potential and then loosely by DFT, which in a few left the potential's cell as it was.", "Without spin–orbit coupling, which lowers free atoms of Tl, Pb, Bi and Po, the cohesive energy is too high.", "A label such as S1 counts that element's sites, in the structure's order.", "The formation energy is relative to bcc Cs, fcc Pb, grey As and orthorhombic S₈.", "Our list of phases has no other structure of this formula, so none was compared.", "The gap in r²SCAN+rVV10 is typically 20 to 30% too narrow, by our tests.", "With spin–orbit coupling a gap in r²SCAN+rVV10 is usually too narrow, so it needn't be nearer the real one than the gap without."], "values": {"formation_energy_eV_per_atom": -0.695, "energy_above_hull_meV_per_atom": 0, "cohesive_energy_eV_per_atom": 3.44, "band_gap_eV": 2.14, "gap_is_direct": false, "least_direct_gap_eV": 2.2, "density_g_per_cm3": 4.46, "volume_Å3_per_atom": 28.91, "magnetic_order": "none", "formation_energy_with_spin_orbit_eV_per_atom": -0.657, "band_gap_with_spin_orbit_eV": 2.02, "least_direct_gap_with_spin_orbit_eV": 2.09, "dimensions_of_bonding": 3, "is_polar": true, "nearest_neighbours_Å": {"As–S": 2.16, "Pb–S": 2.96, "Cs–S": 3.47}, "neighbours": {"Cs": "8 S at 3.47 to 3.69 Å [2 more S at 4.41 Å]", "Pb": "7 S at 2.96 to 3.36 Å [1 more S at 3.85 Å]", "As": "4 S (2 at 2.16, 1 at 2.17 and 1 at 2.19 Å) [AsS₄ tetrahedron, angles 105 to 113°]", "S1": "1 As at 2.19 Å, 2 Pb at 2.96 and 3.05 Å and 1 Cs at 3.47 Å", "S2": "1 As at 2.16 Å, 1 Pb at 2.96 Å (As–S–Pb 88°) and 3 Cs (1 at 3.56, 1 at 3.60 and 1 at 3.62 Å)", "S3": "1 As at 2.17 Å, 2 Pb at 3.04 and 3.13 Å and 2 Cs at 3.67 and 3.69 Å", "S4": "1 As at 2.16 Å, 2 Pb at 2.99 and 3.36 Å and 2 Cs at 3.58 and 3.62 Å"}, "shortest_distances_of_other_pairs_Å": {"Pb–As": 3.52, "Cs–As": 4.0}, "lowest_mixture_of_other_formulas": [{"formula": "Cs2AsS5", "space_group": "P-1", "share_of_atoms": 0.457, "formation_energy_eV_per_atom": -0.773, "structure_is_by_analogy": true}, {"formula": "CsPbAs3S6", "space_group": "Fdd2", "share_of_atoms": 0.314, "formation_energy_eV_per_atom": -0.521, "structure_is_by_analogy": true}, {"formula": "PbS", "space_group": "Fm-3m", "share_of_atoms": 0.229, "formation_energy_eV_per_atom": -0.671, "structure_is_from": "the Materials Project"}], "energy_above_that_mixture_meV_per_atom": -25}, "structure": {"cell": {"a": 6.54, "b": 6.903, "c": 9.548, "beta": 110.14}, "sites": [["Cs", "2a", 0.1951, 0, 0.4215], ["Pb", "2a", 0.2711, 0.0314, 0.963], ["As", "2a", 0.3113, 0.4858, 0.1891], ["S", "2a", 0.1154, 0.4498, 0.9531], ["S", "2a", 0.1014, 0.497, 0.3205], ["S", "2a", 0.5074, 0.7461, 0.2231], ["S", "2a", 0.4693, 0.7407, 0.7581]], "relaxed_in": "r²SCAN+rVV10", "before_relaxation": {"source": "a guess, made by putting other elements into another crystal's structure, and relaxing or resizing it with learned potentials", "space_group": "P2_1", "cell": {"a": 6.835, "b": 6.97, "c": 9.474, "beta": 108.32}, "sites": [["Cs", "2a", 0.2247, 0, 0.4334], ["Pb", "2a", 0.2608, 0.0305, 0.9554], ["As", "2a", 0.2973, 0.4855, 0.1772], ["S", "2a", 0.1066, 0.4443, 0.9463], ["S", "2a", 0.1075, 0.4955, 0.3217], ["S", "2a", 0.4842, 0.7431, 0.2075], ["S", "2a", 0.4884, 0.7469, 0.7732]]}}, "notes_on_the_results": {"notes": ["Through its 7 S, Pb shares edges with 2 Pb and 3 As, and corners with 2 Pb and 1 As. Through its 4 S, As shares edges with 3 Pb, and a corner with 1 Pb. That count leaves out Cs.", "No moments survive from a start with parallel spins.", "The band gap is indirect, from a point near k = (0.5, 0.2, 0) to a point near k = (0.44, 0, 0.15). At their nearest, the two edges' k-points lie 0.21 Å⁻¹ apart. The least direct gap lies at a point near k = (0.41, 0.03, 0.12). Here k is in the reciprocal axes of the conventional cell."], "on_the_method": {"known_error": "On compounds with a large volume per atom in our tests, it missed measured formation enthalpies by 0.06 eV per atom and volumes by 1.7% on average. Its competing phases and elements may have used any of our builds. Put on one zero, their energies agreed within 0.13 meV per atom in nine of ten, but about one magnetic run in fifty ended in another state."}}, "run_times": {"relaxation_and_ground_state": ["The learned potential PET-MAD, first guess at the structure, which DFT may not use (14 atoms): 21 s on 4 vCPUs (AMD EPYC).", "r²SCAN+rVV10 single point, 2 runs (14 atoms): 12 s (18 k-points) and 30 s (24 k-points, spin-polarised) on 4 vCPUs (Intel Xeon).", "r²SCAN+rVV10 single point (14 atoms, 96 k-points): 6 s on 16 vCPUs (AMD EPYC).", "r²SCAN+rVV10 relaxation (14 atoms, 24 k-points, 9 steps): 9 s on 16 vCPUs (AMD EPYC).", "r²SCAN+rVV10 single point with band energies, 3 runs (14 atoms, 24 k-points): from 8 s (bands at 20 k-points) to 20 s (bands at 86 k-points) on 16 vCPUs (Intel Xeon), summing to 43 s.", "r²SCAN+rVV10+SOC single point with band energies, 2 runs (14 atoms, 18 k-points): 20 s (bands at 15 k-points) and 28 s (with a search for the band edges over many further k-points) on 16 vCPUs (Intel Xeon).", "Together these used 32 vCPU-minutes."]}}